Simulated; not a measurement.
{"formula": "AgCuZnSnSe4", "space_group": "I-4", "property": "surface energy and band edges", "of": {"face": "(1 1 2)", "terminations": ["half a plane of Se, with AgCuZnSn at 2.43 Å beneath it as cut", "half a plane of Se, with 2 Se at 0.16 Å and AgCuZnSn at 0.92 Å beneath it as cut"]}, "method": {"name": "r²SCAN+rVV10 on a slab", "program": "dft"}, "notes": ["The cut leaves half of one plane on each side, and a face that ends in a whole plane can have very different values.", "The cut breaks 3.4 Ag–Se (2.61 Å), 3.4 Sn–Se (2.58 Å), 1.7 Cu–Se (2.41 Å) and 1.7 Zn–Se (2.44 Å) bonds per nm², for the two new faces together.", "The slab's two sides differ, so its energy and stress are their means, and any pair of numbers is in the order of the terminations.", "The slab is bare and stoichiometric. A learned potential (PET-OMat) chose its cut.", "The values leave out spin–orbit coupling.", "The remaining notes are on the crystal's structure and ground state.", "r²SCAN+rVV10 puts Cu's and Ag's filled d levels too high, so such a compound's gap is typically 0.6 to 1.1 eV too narrow, and can close."], "caution": "Some of these results are doubtful; see the notes after them.", "structure": {"cell": {"a": 5.804, "c": 11.531}, "sites": [["Ag", "2a", 0, 0, 0], ["Cu", "2c", 0, 0.5, 0.25], ["Zn", "2b", 0, 0, 0.5], ["Sn", "2d", 0, 0.5, 0.75], ["Se", "8g", 0.2257, 0.2497, 0.3727]], "relaxed_in": "r²SCAN+rVV10", "starting_structure": "a calculated one from the Open Quantum Materials Database", "slab": {"atoms": 96, "thickness_A": 20.1, "surface_cell": {"a": 8.21, "b": 14.15, "gamma": 90.0}}}, "values": {"mean_surface_energy_J_per_m2": null, "ionisation_energy_eV": null, "electron_affinity_eV": null}, "ground_state": {"method": "r²SCAN+rVV10", "program": "dft", "energy_above_hull_meV_per_atom": 21, "magnetic_order": "none"}, "notes_on_the_results": {"notes": ["As cut, the slab seems to have an electric field inside, from a polar cut or from charge that passes between its sides, and it wasn't relaxed. Another termination of this face needn't have one. Such a field tilts a slab's levels, and makes its energy depend on its thickness. So its figures are unreliable, and none is given as a value."], "on_the_method": {"known_error": "None applies, since it gives no value."}}, "run_times": {"this_property": ["The learned potential PET-OMat, first guess at the structure, which DFT may not use (8 atoms): 11 s on 4 vCPUs (AMD EPYC).", "The learned potential PET-OMat, screening and relaxations of candidate slabs, 5 runs (at most 128 atoms): from 50 s (1 face) to 2.8 min (14 faces) on 16 vCPUs, summing to 7.7 min.", "r²SCAN+rVV10 single point, 35 runs: from 18 s (24 atoms, 9 k-points, cell with vacuum) to 9.3 min (96 atoms, 28 k-points, cell with vacuum) on 16 vCPUs (AMD EPYC), summing to 83 min.", "r²SCAN+rVV10 single point, 8 runs: from 17 s (8 atoms, 144 k-points) to 1.9 min (8 atoms, 1,024 k-points) on 4 vCPUs, summing to 7.3 min.", "r²SCAN+rVV10 relaxation in a fixed cell, 7 runs (cell with vacuum): from 60 s (32 atoms, 12 k-points, 6 steps) to 4.2 min (64 atoms, 6 k-points, 12 steps) on 16 vCPUs (AMD EPYC), summing to 16 min.", "HSE06 single point with band energies, 2 runs (8 atoms, 75 k-points): 29 s (bands at 1 k-point) and 43 s (bands at 3 k-points) on 16 vCPUs (Intel Xeon).", "HSE06 single point, 3 runs: from 38 s (8 atoms, 75 k-points) to 33 min (32 atoms, 8 k-points, cell with vacuum) on 16 vCPUs (AMD EPYC), summing to 53 min.", "r²SCAN+rVV10 single point with band energies, 2 runs (8 atoms, bands at 1 k-point): 9 s (5×5×5 k-mesh) and 15 s (75 k-points) on 4 vCPUs (AMD EPYC).", "r²SCAN+rVV10 single point with band energies (48 atoms, 50 k-points, bands at 22 k-points, cell with vacuum): 4.4 min on 16 vCPUs (AMD EPYC).", "Together these used 44 vCPU-hours.", "These runs were for 9 cuts of its faces together."]}}